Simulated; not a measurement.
{"formula": "NbSn2", "space_group": "P6_222", "property": "relaxed structure and formation energy", "method": {"name": "r²SCAN", "program": "dft", "known_error": "On alloys and other crystals with few anions or none in our tests, it missed measured formation enthalpies by 0.05 eV per atom and volumes by 1.5% on average. Its competing phases and elements may have used any of our builds. Put on one zero, their energies agreed within 0.13 meV per atom in nine of ten, but about one magnetic run in fifty ended in another state."}, "notes": ["A learned potential took the relaxation's first steps, and DFT finished it. No distortion of lower symmetry was looked for, except any that an order of spins or orbitals brings, so the crystal may be unstable against one.", "The values with spin–orbit coupling rest on a further run, with no atom moved. All the others leave it out.", "The hull is built from a list of measured and predicted phases of these elements, in the same method. Most of those were relaxed by a learned potential and then loosely by DFT, which in a few left the potential's cell as it was.", "In our tests the cohesive energies of 22 transition metals missed by 0.4 eV per atom on average, and a compound carries its elements' errors in proportion.", "The states at the Fermi level are averaged over about 0.1 eV.", "The formation energy is relative to bcc Nb and grey Sn.", "r²SCAN puts grey tin, the reference for Sn, about 0.1 eV per atom too far below white tin, the metal (against the real difference in Mehl et al., arXiv:2010.07168). So a metal's formation energy can be about 0.1 eV too high for each Sn atom, as our fit to measured intermetallics also finds, with a wide scatter. That changes its energy above the hull only where elemental Sn is a competing phase."], "values": {"formation_energy_eV_per_atom": -0.079, "energy_above_hull_meV_per_atom": 34, "cohesive_energy_eV_per_atom": 4.4, "band_gap_eV": 0.0, "states_at_fermi_level_per_eV_per_atom": 0.68, "unenhanced_sommerfeld_coefficient_mJ_per_K2_per_mol_of_atoms": 1.6, "density_g_per_cm3": 8.83, "volume_Å3_per_atom": 20.7, "magnetic_order": "none", "formation_energy_with_spin_orbit_eV_per_atom": -0.078, "band_gap_with_spin_orbit_eV": 0.0, "states_at_fermi_level_with_spin_orbit_per_eV_per_atom": 0.67, "dimensions_of_bonding": 3, "is_polar": false, "nearest_neighbours_Å": {"Nb–Sn": 2.92}, "neighbours": {"Nb": "10 Sn (4 at 2.92, 2 at 3.10 and 4 at 3.11 Å)", "Sn": "5 Nb (2 at 2.92, 1 at 3.10 and 2 at 3.11 Å) and 5 Sn (2 at 2.93, 2 at 3.10 and 1 at 3.12 Å)"}, "shortest_distances_of_other_pairs_Å": {"Nb–Nb": 3.66}, "lowest_mixture_of_other_formulas": [{"formula": "Nb6Sn5", "space_group": "Immm", "share_of_atoms": 0.611, "formation_energy_eV_per_atom": -0.183, "structure_is_from": "the Materials Project"}, {"formula": "Sn", "share_of_atoms": 0.389}], "energy_above_that_mixture_meV_per_atom": 32}, "measured": ["Measured on NbSn2 (Fddd): band gap 0 eV (a metal, no gap).", "Measured on NbSn2 (Fddd): density 8.08 g/cm³.", "Measured on NbSn2 (Fddd): volume 22.19 Å³/atom (diffraction).", "Measured on NbSn2 (Fddd): volume 22.12 Å³/atom (diffraction)."], "structure": {"cell": {"a": 5.377, "c": 7.442}, "sites": [["Nb", "3c", 0.5, 0, 0], ["Sn", "6i", 0.1673, 0.3346, 0]], "relaxed_in": "r²SCAN", "before_relaxation": {"source": "a calculated one from the Alexandria database", "space_group": "P6_222", "cell": {"a": 5.405, "c": 7.488}, "sites": [["Nb", "3c", 0.5, 0, 0], ["Sn", "6i", 0.1679, 0.3358, 0]]}}, "notes_on_the_results": {"notes": ["The crystal lies 34 meV per atom above another structure of this formula, a measured one (COD 1528219) in space group Fddd. That structure has a formation energy of −0.114 eV per atom and 22.5 Å³ per atom, and is listed with 12 atoms in its primitive cell. On its own mesh of k-points, that structure's gap is zero in r²SCAN.", "The relaxed crystal is itself among the listed phases, one built by analogy with a form of NbSi₂.", "No lower state came from starting with parallel or opposed spins. The first, coarse run had moments, which died in the relaxation."]}, "run_times": {"relaxation_and_ground_state": ["The learned potential PET-MAD, first guess at the structure, which DFT may not use (9 atoms): 10 s on 4 vCPUs (AMD EPYC).", "r²SCAN single point, 10 runs (9 atoms): from 6 s (245 k-points, light settings) to 73 s (245 k-points, spin-polarised, light settings) on 4 vCPUs, summing to 2.7 min.", "r²SCAN single point, 4 runs (18 atoms, spin-polarised, light settings): from 10 s (147 k-points) to 15 s (120 k-points) on 16 vCPUs (AMD EPYC), summing to 52 s.", "r²SCAN relaxation, 3 runs (9 atoms, 4 steps): from 7 s (567 k-points) to 11 s (245 k-points, spin-polarised) on 16 vCPUs (AMD EPYC), summing to 27 s.", "r²SCAN single point with band energies (9 atoms, 384 k-points, bands at 109 k-points): 7 s on 16 vCPUs (AMD EPYC).", "r²SCAN single point with density of states (9 atoms, 144 k-points, 1,152-point k-mesh for the density of states): 46 s on 4 vCPUs (Intel Xeon).", "r²SCAN+SOC single point with density of states (9 atoms, 144 k-points, 1,152-point k-mesh for the density of states): 19 s on 16 vCPUs (AMD EPYC).", "Together these used 43 vCPU-minutes."]}}